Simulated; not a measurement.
{"formula": "Ca3AgAl3Si2", "space_group": "P-62m", "property": "plasma frequency and Fermi velocity", "method": {"name": "r²SCAN", "program": "The DFT code and BoltzTraP2 26.3.1", "known_error": "In our tests on 28 metals, its plasma frequencies missed the measured ones by 13% in the median and were mostly too high, most of all in the magnets Fe and FeSn, at 1.7 and 2.6 times the measured."}, "notes": ["BoltzTraP2 interpolated the bands from 231 irreducible k-points. The sums over the Fermi surface are at 300 K, without spin–orbit coupling. The plasma frequency is Drude's, unscreened. All electrons are taken to have one mean free path λ, which isn't calculated. Correlations that make electrons heavier are left out."], "values": {"plasma_frequency_eV": 2.3, "rms_fermi_velocity_1e5_m_per_s": 4.76, "resistivity_times_mean_free_path_1e-16_ohm_m2": 47.1, "lowest_plasma_frequency_eV": 2.13, "highest_plasma_frequency_eV": 2.37, "resistivity_times_mean_free_path_along_best_axis_1e-16_ohm_m2": 46.0, "resistivity_times_mean_free_path_along_worst_axis_1e-16_ohm_m2": 49.5}, "structure": {"cell": {"a": 6.936, "c": 4.45}, "sites": [["Ca", "3f", 0.4284, 0, 0], ["Ag", "1a", 0, 0, 0], ["Al", "3g", 0.7572, 0, 0.5], ["Si", "2d", "1/3", "2/3", 0.5]], "relaxed_in": "r²SCAN", "starting_structure": "a calculated one from the Alexandria database"}, "ground_state": {"method": "r²SCAN", "program": "dft", "energy_above_hull_meV_per_atom": 0, "magnetic_order": "none"}, "notes_on_the_results": {"notes": ["The plasma frequency is 2.37 eV in the ab plane and 2.13 along c, with a root mean square of 2.30. On their own k-mesh, these sums have 0.18 states per eV and atom at the Fermi level.", "The resistivity times λ is 46.0 × 10⁻¹⁶ Ω m² in the ab plane and 49.5 along c, with a harmonic mean of 47.1."]}, "run_times": {"this_property": ["r²SCAN single point with band energies (9 atoms, 324 k-points, bands at 48 k-points): 20 s on 4 vCPUs (AMD EPYC).", "r²SCAN single point with band energies, 4 runs (9 atoms, 324 k-points): from 10 s (bands at 112 k-points) to 14 s (bands at 320 k-points) on 16 vCPUs (AMD EPYC), summing to 48 s.", "BoltzTraP2, band interpolation and Boltzmann transport, 3 runs (9 atoms, 5 bands): from 4 s (48 irreducible k-points) to 4 s (231 irreducible k-points) on 4 vCPUs (AMD EPYC), summing to 12 s.", "Together these used 15 vCPU-minutes."]}}